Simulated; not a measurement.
{"formula": "Ti2Nb4C3Sb3", "space_group": "C2/c", "property": "Bader charges", "method": {"name": "r²SCAN, with Bader's analysis of the density", "program": "our DFT code", "known_error": "In our tests on over 100 crystals, our DFT code's and VASP's mean charges of an element differed by 0.01 e in the median, and by about 0.3 e at most, in perchlorates, where our DFT code's match a calculation with all the electrons."}, "notes": ["A Bader charge is not an oxidation state: in a salt it's usually smaller, and in an alloy it also counts how the atoms share the space.", "Our own script averages the atoms' charges, and gives any maximum of the density on a bond between two like atoms of a non-metal or metalloid to those atoms.", "Electrons between the atoms, as in an electride, count as an atom's unless the density has a maximum there.", "The values leave out spin–orbit coupling."], "values": {"mean_charges_e": {"Ti": 1.5, "Nb": 1.34, "C": -1.94, "Sb": -0.85}, "mean_basin_volumes_Å3": {"Ti": 9.6, "Nb": 13.5, "C": 12.8, "Sb": 25.4}}, "structure": {"cell": {"a": 10.047, "b": 5.814, "c": 13.291, "beta": 104.57}, "sites": [["Ti", "8f", 0.0555, 0.0834, 0.9167], ["Nb", "8f", 0.111, 0.4169, 0.0828], ["Nb", "8f", 0.2223, 0.4165, 0.4173], ["C", "4c", 0.25, 0.25, 0], ["C", "8f", 0.0807, 0.242, 0.5], ["Sb", "4e", 0, 0.59, 0.25], ["Sb", "8f", 0.1634, 0.0807, 0.2496]], "relaxed_in": "r²SCAN", "starting_structure": "a calculated one from the Open Quantum Materials Database"}, "ground_state": {"method": "r²SCAN", "program": "our DFT code", "energy_above_hull_meV_per_atom": 30, "magnetic_order": "none"}, "run_times": {"this_property": ["Our DFT code, r²SCAN single point with Bader charges (24 atoms, 300 k-points): 53 s on 16 vCPUs (Intel Xeon)."]}}